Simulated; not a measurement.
{"formula": "ThPt2", "space_group": "I4/mmm", "property": "optical response and colour of a metal", "method": {"name": "r²SCAN", "program": "dft", "known_error": "In our tests on 21 metals, its reflectance near 633 nm missed the measured one by 4 percentage points in the median, but by 19 to 28 in copper, TiN and AuAl₂, and in an earlier test by 38 in VN."}, "notes": ["The spectrum is that of independent particles, without local fields or spin–orbit coupling. The free electrons' damping isn't calculated, but taken as 0.1 eV. The transitions between bands are smeared by 0.1 eV, and their lifetimes, which would smooth peaks and dips, are left out.", "A reflectance is a flat surface's at normal incidence, and the colour is that of its mirror reflection in daylight. They and ε are means over polarisations. The film is free-standing and has that mean ε, and the sunlight is AM1.5G. The sphere is far smaller than the wavelength, and a value for a range is a mean over photon energy. The dip is the lowest clear local minimum from 390 to 750 nm, and its place is only rough.", "The lowest plasmon is taken as the first energy at which ε₁ rises through zero with an ε₂ under 2, or under 5 if that zero is sharp. The strongest peak of energy loss can lie far higher."], "caution": "The crystal's structure or ground state is in some doubt; see the notes after the results.", "values": {"unscreened_plasma_energy_of_free_electrons_eV": 5.2, "least_unscreened_plasma_energy_over_polarisations_eV": 4.3, "polarisation_of_plasmon_and_onset": "across c", "lowest_plasmon_eV": 1.02, "interband_onset_eV": null, "width_of_clear_window_above_plasmon_eV": 0.0, "reflectance_percent": {"450 nm": 48, "550 nm": 53, "633 nm": 53, "650 nm": 53}, "permittivity_at_633_nm": {"ε1": 11, "ε2": 25}, "dip_in_reflectance": {"wavelength_nm": 480, "reflectance_percent": 45}, "interband_ε2": {"0.5 eV": 5.3, "0.75 eV": 2.4, "1 eV": 1.3, "1.25 eV": 6.8, "1.5 eV": 18, "2 eV": 24, "3 eV": 27, "5 eV": 11}, "colour_CIELAB": {"L*": 77, "a*": 1, "b*": 4, "C*": 4}, "sunlight_absorbed_by_an_opaque_piece_percent": 48, "daylight_through_a_10_nm_film_percent": 20, "width_of_hyperbolic_range_eV": 0.0, "absorption_of_a_small_sphere_in_water_um2_per_um3": {"400 to 700 nm": 9.2, "700 to 1350 nm": 5.6}, "mean_interband_ε2_from_800_to_2500_nm": 5.9}, "structure": {"cell": {"a": 4.176, "c": 14.489}, "sites": [["Th", "4e", 0, 0, 0.156], ["Pt", "4c", 0, 0.5, 0], ["Pt", "4e", 0, 0, 0.364]], "relaxed_in": "r²SCAN", "starting_structure": "a calculated one from the Materials Project"}, "ground_state": {"method": "r²SCAN", "program": "dft", "energy_above_hull_meV_per_atom": 0, "magnetic_order": "none"}, "notes_on_the_results": {"notes": ["The free electrons' plasma energy is 5.20 eV (5.6 across c and 4.3 along c). The plasmon is given for light polarised across c, where the crystal conducts best. With the transitions between bands, the lowest plasmon lies at 1.02 eV, where that polarisation's ε₁ rises through zero and ε₂, with the free electrons' part, is 4.0. With such a loss a zero counts only if its width is under a fifth of its energy, and this one's width is 0.09 eV, which depends on the assumed damping. By axis, the lowest plasmons are: 1.02 eV across c and 1.03 eV along c.", "Up to 8 eV, the mean ε₂ of the transitions between bands has local peaks of 24 at 2.0 eV, 29 at 3.1 eV and 12 at 5.7 eV. For light polarised across c, the ε₂ of the transitions between bands is already over 1 at 0.3 eV, the lowest energy that is looked at, so no onset is given. But it falls under 1 higher up. Counting only energies below 5 eV, it stays there longest from 0.61 eV, and that stretch ends at 1.01 eV. It is over 1 at the plasmon, so no clear window, in which it would stay under 1, opens there.", "At 633 nm, depending on the polarisation, it reflects 56% across c and 47% along c, a contrast of 9 points.", "Between 0.5 and 5 eV, a small sphere of it in water absorbs with its most prominent peak at 0.98 eV, where its cross-section for each volume is 25 μm² per μm³ and ε is −3.2 + 4.2i for the polarisation that absorbs most. By 5 eV that cross-section has risen further, to 48. The sphere's plasmon needs ε₁ near −3.5 and a small ε₂.", "From 4.13 eV to 4.38 eV, ε₁ is negative for one polarisation and positive for another, and that is the widest of several such stretches. But to count as hyperbolic it has to be larger in size than ε₂ in both, and no such range is 0.05 eV wide. Within that stretch it comes nearest at 4.28 eV, where ε is −2.3 + 10i across c and 0.97 + 14i along c.", "The remaining notes are on the crystal's structure and ground state.", "Learned potentials relaxed some other structures of this formula and put them higher, and DFT didn't calculate them, so one may still be lower."]}, "run_times": {"this_property": ["r²SCAN single point with independent-particle optics (6 atoms, 512 k-points, 81 empty bands): 16 min on 4 vCPUs (AMD EPYC)."]}}